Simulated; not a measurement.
{"formula": "BaNi3As3", "space_group": "Pm-3n", "property": "Bader charges", "method": {"name": "r²SCAN, with Bader's analysis of the density", "program": "our DFT code", "known_error": "In our tests on over 100 crystals, our DFT code's and VASP's mean charges of an element differed by 0.01 e in the median, and by about 0.3 e at most, in perchlorates, where our DFT code's match a calculation with all the electrons."}, "notes": ["A Bader charge is not an oxidation state: in a salt it's usually smaller, and in an alloy it also counts how the atoms share the space.", "Our own script averages the atoms' charges, and gives any maximum of the density on a bond between two like atoms of a non-metal or metalloid to those atoms.", "Electrons between the atoms, as in an electride, count as an atom's unless the density has a maximum there."], "structure": {"cell": {"a": 6.499}, "sites": [["Ba", "2a", 0, 0, 0], ["Ni", "6c", 0.25, 0, 0.5], ["As", "6d", 0.25, 0.5, 0]], "relaxed_in": "r²SCAN", "starting_structure": "a calculated one from the Alexandria database"}, "values": {"mean_charges_e": {"Ba": 1.39, "Ni": -0.03, "As": -0.43}, "mean_basin_volumes_Å3": {"Ba": 26.1, "Ni": 14.8, "As": 22.3}}, "ground_state": {"method": "r²SCAN", "program": "our DFT code", "energy_above_hull_meV_per_atom": 65, "magnetic_order": "none"}, "run_times": {"this_property": ["Our DFT code, r²SCAN single point with Bader charges (14 atoms, 500 k-points): 28 s on 4 vCPUs (AMD EPYC)."]}}